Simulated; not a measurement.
{"formula": "La4Ni", "space_group": "I4/m", "property": "magnetic ground state among collinear orders", "method": {"name": "r²SCAN", "program": "dft", "known_error": "On metals with no moment on V to Ni or in an f shell in our tests, it told rightly whether a magnet has a net moment or is an antiferromagnet in 4 of 7, gave moments to 7 of 18 that have no magnetic order, and made weak magnets' moments several times too large. Its competing phases and elements may have used any of our builds. Put on one zero, their energies agreed within 0.13 meV per atom in nine of ten, but about one magnetic run in fifty ended in another state."}, "notes": ["The moments are spins alone, and a site's is that within a sphere whose radius is about 0.4 of its atom's shortest bond."], "caution": "Some of these results are doubtful; see the notes after them.", "values": {"magnetic_order": "antiferromagnetic", "kind_of_order_is_decided_in_this_method": true, "net_moment_μB_per_formula_unit": 0.0, "site_moments_μB": {"La": [0.08, -0.08]}, "list_of_orders": [{"order": "the ground state's order", "energy_meV_per_magnetic_atom": -9.9}, {"order": "parallel spins", "energy_meV_per_magnetic_atom": 0}, {"order": "no moments", "energy_meV_per_magnetic_atom": 1.6}]}, "structure": {"cell": {"a": 9.289, "c": 3.693}, "sites": [["La", "8h", 0.2496, 0.4302, 0], ["Ni", "2a", 0, 0, 0]], "relaxed_in": "r²SCAN", "starting_structure": "a calculated one from the Alexandria database"}, "ground_state": {"method": "r²SCAN", "program": "dft", "energy_above_hull_meV_per_atom": 51}, "notes_on_the_results": {"notes": ["By their coarse meshes of k-points, the list's energies can be several meV off.", "Spins are opposed in all of the La–La pairs at 3.42 Å and in none at 3.69 Å. The spins form (110) layers 0.9 to 2.4 Å apart, two up and two down. DFT often gives a metal weak moments that the real one lacks, so this one's may not be real.", "This is the lowest state found from eight collinear starts. The list's distances and energies, per La, are from rougher runs with fewer k-points, on the structure relaxed from parallel spins. With the two compared states relaxed and with the full k-points, this state lies 11.1 meV per La below parallel spins."]}}